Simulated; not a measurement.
{"material": "IrSi on AlGaAs₂(110)", "family": "semiconductors under one contact", "design": {"semiconductor": "AlGaAs2", "face": "(110)", "contact": "IrSi"}, "name": "IrSi on AlGaAs₂(110)", "semiconductor": "AlGaAs2", "semiconductor_face": "(110)", "contact": "IrSi", "contact_structure": "MnP type", "contact_space_group": "Pnma", "spin": "none, so any magnetic order is left out", "terminating_element": null, "segregated_element": null, "method": "Periodic cells of alternating semiconductor and contact, each with two interfaces and its own orientation of the contact, which takes the strain. The learned potential PET-MAD chose each cell's endings and arrangement. Our DFT code then relaxed all but the semiconductor's middle in r²SCAN (PAW, 480 eV). A barrier joins r²SCAN's Fermi level to the bulk's HSE06 band edges through the electrostatic potential in that middle, with spin–orbit coupling in the valence edge. It and the interface energy are means of the cell's two interfaces. The interface energy is against the bulk semiconductor and the strained contact, whose strain energy is the learned potential's, at the chemical potentials given, which are in the middle of any range that is left free, and against the pure element for any added atoms. That with no reservoir has each cell at the potentials that favour it least, of those that the two crystals allow with the difference between the two mixed elements held as given. A relaxation has settled once its forces are under 0.12 eV/Å and the next step promises under 0.03 eV, or once they are under 0.35 eV/Å and two steps have gained under 0.03 eV.", "check_against_measurements": {"summary": "The calculated electron barriers were compared with 84 published values, for cleanly laid metals and a few silicides on 16 semiconductors, and their difference between two semiconductors under one contact was 0.42 eV off (root mean square), or 0.38 eV without two partly finished cases. Diamond, SiC, GaN and ZnO were then set aside, as their barriers had been 0.6 to 1.2 eV off in separate checks of changing the contact, and on the other eleven it was 0.30 eV off, against 0.58 eV for predicting none, with barriers that were 0.16 eV too low on average, and nearly 0.4 eV on ZnS, ZnTe and CdTe. The difference between two contacts on one III–V crystal was worse than predicting none, and so was that between two nitrides or other such compounds on Si or Ge. On Ge, counting a later comparison, six of the seven contacts that were calculated under 0.35 eV measure 0.49 to 0.60. The ordered alloys, InAs, GaSb, AlSb, AlP, BP, BAs, BeTe, CdSe, the polar faces of CdS, compound contacts on any of these but Si and Ge, hole barriers, interface energies and the effect of changing the face are unchecked.", "properties": {"electron barrier": {"bar": "missed, with an error in a change of 0.42 eV, against a bar of 0.40 and 1.50 for predicting no change, once two partly finished cases are counted", "least_change_taken_as_resolved": "0.45 eV"}}, "failed": {"a barrier's change between two contacts on one III–V crystal": "an error in a change of 0.22 eV, against a bar of 0.40 and 0.17 for predicting no change", "a barrier's change between two nitrides or other such compounds on Si or Ge": "an error in a change of 0.36 eV, against a bar of 0.40 and 0.26 for predicting no change"}}, "notes": ["arsenic's chemical potential is against its layers as r²SCAN relaxed them, which lie much further apart than in grey arsenic", "every interface is clean and at 0 K; the search lets the outer 3 to 4 Å of each crystal mix, which for a reactive metal can take up most or all of the contact, as that may be only 11 Å thick", "the search is short and can miss the lowest arrangement, and the barriers have no image lowering or band bending", "the k-mesh is shifted to leave out the zone's centre, so states at a band's very edge aren't sampled; a negative barrier means that the Fermi level lies in the band, and its size is rough", "VASP supplied the band edges' small steps from the k-mesh to the true extrema, and the spin–orbit shift", "the two mixed elements' chemical potentials differ as the energies of formation of AlAs and GaAs do, or as nearly as the contact allows", "AlGaAs₂ is an ordered crystal, which stands for the alloy with equal parts", "a parent compound's calculated gap is 0.2 to 0.4 eV too narrow, so this crystal's is probably narrower than the real alloy's"], "caution": "Some of these results are doubtful; see the notes after them.", "electron_barrier_eV": 0.92, "hole_barrier_eV": 0.82, "hse06_band_gap_eV": 1.74, "interface_energy_J_per_m2": 1.35, "interface_energy_with_no_reservoir_J_per_m2": 1.57, "values_are": "means over the cells", "cells_without_a_result": 0, "barrier_standard_error_eV": 0.11, "barrier_standard_error_is": "from these cells' scatter", "chemical_potentials_against_the_elements_eV": {"Al": -0.79, "Ga": -0.45, "As": -0.45, "Ir": -0.73, "Si": -0.73}, "cells": [{"contact_face": "(001)", "contact_strains_percent": [2.2, -1.3], "area_angstrom2": 91.0, "formula": "Al29As52Ga24Ir40Si38", "electron_barrier_eV": 1.06, "hole_barrier_eV": 0.68, "interface_energy_J_per_m2": 1.38, "rough_electron_barriers_at_the_semiconductors_upper_and_lower_faces_from_the_field_in_its_middle_eV": [1.28, 0.84], "k_mesh": [6, 2, 1], "largest_force_eV_per_angstrom": 0.113, "relaxation_settled": true, "thickest_mixed_layer_angstrom": 0.0, "contact_atoms": 78, "contact_atoms_over_3.6_angstrom_from_the_semiconductors": 47, "structure_from_the_learned_potential": {"lattice_angstrom": [[0.0, 5.667, 0.0], [-16.059, 0.0, 0.0], [-7.931, -2.771, 38.56]], "species": ["Si", "Si", "Si", "Si", "Si", "Si", "Si", "Si", "Si", "Si", "Ir", "Ir", "Ir", "Ir", "Ir", "Ir", "Ir", "Ir", "Ir", "Ir", "Si", "Si", "Si", "Si", "Al", "Al", "Al", "Al", "As", "As", "As", "As", "As", "As", "As", "As", "Ga", "Ga", "Ga", "Ga", "Al", "Al", "Al", "Al", "As", "As", "As", "As", "Ga", "As", "Ga", "As", "Ga", "As", "Ga", "As", "Al", "Al", "Al", "Al", "As", "As", "As", "As", "Ga", "As", "Ga", "As", "Ga", "As", "Ga", "As", "Al", "Al", "Al", "Al", "As", "As", "As", "As", "Ga", "As", "Ga", "As", "Ga", "As", "Ga", "As", "Al", "Al", "Al", "Al", "As", "As", "As", "As", "Ga", "As", "Ga", "As", "Ga", "As", "Ga", "As", "As", "As", "As", "As", "Al", "Al", "Al", "Al", "Ga", "Ga", "Ga", "As", "As", "Ga", "As", "As", "As", "As", "As", "As", "Al", "Al", "Al", "Al", "Al", "Si", "Si", "Si", "Si", "Ir", "Ir", "Ir", "Ir", "Ir", "Ir", "Ir", "Ir", "Ir", "Ir", "Si", "Si", "Si", "Si", "Si", "Si", "Si", "Si", "Si", "Si", "Ir", "Ir", "Ir", "Ir", "Ir", "Ir", "Ir", "Ir", "Ir", "Ir", "Si", "Si", "Si", "Si", "Si", "Si", "Si", "Si", "Si", "Si", "Ir", "Ir", "Ir", "Ir", "Ir", "Ir", "Ir", "Ir", "Ir", "Ir"], "cartesian_positions_angstrom": [[-10.019, 5.262, -16.33], [-13.39, 5.256, -16.431], [-6.553, 5.237, -16.295], [-0.352, 5.268, -16.574], [-3.339, 5.276, -16.49], [-1.872, 3.164, -15.955], [-14.968, 3.072, -15.806], [-4.872, 3.115, -15.584], [-8.227, 3.19, -15.367], [-11.724, 3.167, -15.486], [-0.466, 1.382, -14.86], [-3.236, 1.378, -14.806], [-10.025, 1.332, -14.467], [-6.346, 1.351, -14.403], [-13.587, 1.385, -14.482], [-10.023, 4.167, -14.131], [-13.53, 4.216, -14.296], [-6.416, 4.194, -14.136], [-0.417, 4.209, -14.421], [-3.234, 4.216, -14.323], [-8.195, 5.86, -13.619], [-11.819, 5.845, -13.597], [-15.243, 5.897, -13.322], [-4.612, 5.915, -13.349], [-1.85, 2.45, -12.938], [-10.033, 2.448, -12.231], [-6.136, 2.51, -12.188], [-13.936, 2.582, -12.26], [-8.12, 4.185, -11.881], [-11.958, 4.178, -11.88], [-15.916, 4.125, -11.844], [-4.136, 4.102, -11.873], [-1.999, 1.539, -10.35], [-10.038, 1.385, -10.018], [-6.043, 1.391, -10.01], [-14.029, 1.407, -10.064], [-0.067, 5.742, -9.955], [-3.948, 5.732, -9.994], [-8.032, 5.652, -9.894], [-12.055, 5.664, -9.894], [-2.004, 2.79, -8.132], [-10.039, 2.817, -8.022], [-5.996, 2.836, -8.026], [-14.069, 2.82, -8.046], [-0.02, 4.237, -8.024], [-3.982, 4.246, -8.034], [-8.026, 4.193, -7.968], [-12.051, 4.195, -7.973], [-12.044, 0.0, -6.022], [-14.051, 1.422, -6.022], [-8.029, 0.0, -6.022], [-10.037, 1.422, -6.022], [-4.015, 0.0, -6.022], [-6.022, 1.422, -6.022], [0.0, 0.0, -6.022], [-2.007, 1.422, -6.022], [-14.051, 2.833, -4.015], [-10.037, 2.833, -4.015], [-6.022, 2.833, -4.015], [-2.007, 2.833, -4.015], [-12.044, 4.245, -4.015], [-8.029, 4.245, -4.015], [-4.015, 4.245, -4.015], [0.0, 4.245, -4.015], [-12.044, 0.0, -2.007], [-14.051, 1.422, -2.007], [-8.029, 0.0, -2.007], [-10.037, 1.422, -2.007], [-4.015, 0.0, -2.007], [-6.022, 1.422, -2.007], [0.0, 0.0, -2.007], [-2.007, 1.422, -2.007], [-14.051, 2.833, 0.0], [-10.037, 2.833, 0.0], [-6.022, 2.833, 0.0], [-2.007, 2.833, 0.0], [-12.044, 4.245, 0.0], [-8.029, 4.245, 0.0], [-4.015, 4.245, 0.0], [0.0, 4.245, 0.0], [-12.044, 0.0, 2.007], [-14.051, 1.422, 2.007], [-8.029, 0.0, 2.007], [-10.037, 1.422, 2.007], [-4.015, 0.0, 2.007], [-6.022, 1.422, 2.007], [0.0, 0.0, 2.007], [-2.007, 1.422, 2.007], [-14.051, 2.833, 4.015], [-10.037, 2.833, 4.015], [-6.022, 2.833, 4.015], [-2.007, 2.833, 4.015], [-12.044, 4.245, 4.015], [-8.029, 4.245, 4.015], [-4.015, 4.245, 4.015], [0.0, 4.245, 4.015], [-12.044, 0.0, 6.022], [-14.051, 1.422, 6.022], [-8.029, 0.0, 6.022], [-10.037, 1.422, 6.022], [-4.015, 0.0, 6.022], [-6.022, 1.422, 6.022], [0.0, 0.0, 6.022], [-2.007, 1.422, 6.022], [-12.044, 4.185, 7.91], [-7.996, 4.207, 7.98], [-0.047, 4.233, 7.986], [-4.015, 4.262, 8.109], [-10.01, 2.821, 8.03], [-14.077, 2.847, 8.019], [-6.0, 2.785, 8.12], [-2.048, 2.796, 8.121], [-12.033, 5.689, 9.789], [-8.023, 5.659, 9.937], [-16.066, 5.771, 9.876], [-10.034, 1.381, 9.992], [-14.029, 1.433, 10.009], [-3.995, 5.704, 10.148], [-6.04, 1.418, 10.214], [-1.995, 1.52, 10.31], [-12.006, 4.114, 11.604], [-8.195, 4.098, 11.796], [-15.882, 4.18, 11.758], [-4.332, 4.184, 12.247], [-10.12, 2.602, 12.164], [-13.846, 2.576, 12.243], [-6.354, 2.616, 12.487], [-1.692, 2.633, 12.829], [-1.458, 5.38, 13.328], [-11.794, 5.38, 13.521], [-8.448, 5.167, 13.871], [-14.885, 5.317, 13.638], [-4.99, 5.791, 13.876], [-10.193, 1.367, 14.312], [-13.355, 1.373, 14.332], [-6.98, 1.279, 14.59], [-3.041, 1.301, 14.546], [-3.157, 4.127, 14.59], [-0.164, 1.45, 14.573], [-13.34, 4.262, 15.124], [-10.333, 4.296, 15.091], [-0.235, 4.256, 15.315], [-6.374, 4.125, 15.02], [-4.901, 2.328, 15.683], [-11.725, 2.457, 15.834], [-1.754, 2.561, 16.105], [-8.517, 2.815, 15.472], [-14.728, 2.531, 16.069], [-3.207, 0.217, 16.643], [-10.027, 0.422, 16.646], [-13.258, 0.355, 16.687], [-6.4, 0.116, 16.711], [-0.252, 0.4, 16.808], [-1.739, 4.247, 17.859], [-4.699, 4.15, 17.525], [-8.282, 4.198, 17.403], [-11.734, 4.232, 17.609], [-14.807, 4.262, 17.826], [-1.79, 1.404, 18.316], [-4.824, 1.354, 18.023], [-8.131, 1.35, 17.676], [-11.678, 1.414, 18.054], [-14.756, 1.422, 18.278], [-3.374, 3.186, 19.226], [-6.584, 3.193, 18.74], [-9.923, 3.256, 18.79], [-13.142, 3.215, 19.16], [-0.21, 3.194, 19.354], [-1.826, 5.289, 20.157], [-5.006, 5.276, 19.73], [-8.23, 5.329, 19.518], [-11.485, 5.281, 19.737], [-14.655, 5.301, 20.02], [-3.56, 1.407, 20.812], [-6.728, 1.427, 20.477], [-9.784, 1.422, 20.378], [-12.938, 1.405, 20.734], [-0.155, 1.425, 20.953], [-3.648, 4.247, 21.472], [-6.708, 4.255, 21.093], [-9.767, 4.257, 21.084], [-12.965, 4.234, 21.377], [-0.106, 4.259, 21.592]]}, "structure_relaxed_in_r2scan": {"lattice_angstrom": [[0.0, 5.667, 0.0], [-16.059, 0.0, 0.0], [-7.905, -2.79, 38.499]], "species": ["Si", "Si", "Si", "Si", "Si", "Si", "Si", "Si", "Si", "Si", "Ir", "Ir", "Ir", "Ir", "Ir", "Ir", "Ir", "Ir", "Ir", "Ir", "Si", "Si", "Si", "Si", "Al", "Al", "Al", "Al", "As", "As", "As", "As", "As", "As", "As", "As", "Ga", "Ga", "Ga", "Ga", "Al", "Al", "Al", "Al", "As", "As", "As", "As", "Ga", "As", "Ga", "As", "Ga", "As", "Ga", "As", "Al", "Al", "Al", "Al", "As", "As", "As", "As", "Ga", "As", "Ga", "As", "Ga", "As", "Ga", "As", "Al", "Al", "Al", "Al", "As", "As", "As", "As", "Ga", "As", "Ga", "As", "Ga", "As", "Ga", "As", "Al", "Al", "Al", "Al", "As", "As", "As", "As", "Ga", "As", "Ga", "As", "Ga", "As", "Ga", "As", "As", "As", "As", "As", "Al", "Al", "Al", "Al", "Ga", "Ga", "Ga", "As", "As", "Ga", "As", "As", "As", "As", "As", "As", "Al", "Al", "Al", "Al", "Al", "Si", "Si", "Si", "Si", "Ir", "Ir", "Ir", "Ir", "Ir", "Ir", "Ir", "Ir", "Ir", "Ir", "Si", "Si", "Si", "Si", "Si", "Si", "Si", "Si", "Si", "Si", "Ir", "Ir", "Ir", "Ir", "Ir", "Ir", "Ir", "Ir", "Ir", "Ir", "Si", "Si", "Si", "Si", "Si", "Si", "Si", "Si", "Si", "Si", "Ir", "Ir", "Ir", "Ir", "Ir", "Ir", "Ir", "Ir", "Ir", "Ir"], "cartesian_positions_angstrom": [[-10.018, 5.269, -16.312], [-13.402, 5.23, -16.41], [-6.574, 5.233, -16.27], [-0.39, 5.253, -16.55], [-3.364, 5.272, -16.481], [-1.896, 3.161, -15.929], [-14.984, 3.07, -15.77], [-4.914, 3.122, -15.579], [-8.211, 3.184, -15.365], [-11.705, 3.186, -15.443], [-0.488, 1.372, -14.874], [-3.275, 1.372, -14.831], [-10.057, 1.288, -14.47], [-6.365, 1.366, -14.392], [-13.572, 1.376, -14.465], [-9.966, 4.115, -14.119], [-13.529, 4.196, -14.277], [-6.433, 4.201, -14.119], [-0.438, 4.196, -14.384], [-3.3, 4.198, -14.299], [-8.206, 5.916, -13.576], [-11.828, 5.829, -13.567], [-15.256, 5.925, -13.337], [-4.625, 5.948, -13.328], [-1.867, 2.441, -12.958], [-10.039, 2.439, -12.221], [-6.162, 2.517, -12.172], [-13.886, 2.547, -12.24], [-8.128, 4.172, -11.89], [-11.943, 4.161, -11.869], [-15.854, 4.114, -11.874], [-4.165, 4.102, -11.875], [-1.991, 1.554, -10.362], [-10.044, 1.375, -10.01], [-6.05, 1.393, -9.998], [-14.02, 1.406, -10.036], [-0.049, 5.74, -10.005], [-3.952, 5.741, -10.022], [-8.036, 5.643, -9.903], [-12.057, 5.641, -9.892], [-2.002, 2.799, -8.137], [-10.036, 2.816, -8.02], [-5.997, 2.847, -8.024], [-14.071, 2.837, -8.035], [-0.021, 4.257, -8.039], [-3.984, 4.26, -8.044], [-8.03, 4.2, -7.966], [-12.044, 4.197, -7.96], [-12.044, 0.0, -6.022], [-14.051, 1.422, -6.022], [-8.029, 0.0, -6.022], [-10.037, 1.422, -6.022], [-4.015, 0.0, -6.022], [-6.022, 1.422, -6.022], [0.0, 0.0, -6.022], [-2.007, 1.422, -6.022], [-14.051, 2.833, -4.015], [-10.037, 2.833, -4.015], [-6.022, 2.833, -4.015], [-2.007, 2.833, -4.015], [-12.044, 4.245, -4.015], [-8.029, 4.245, -4.015], [-4.015, 4.245, -4.015], [0.0, 4.245, -4.015], [-12.044, 0.0, -2.007], [-14.051, 1.422, -2.007], [-8.029, 0.0, -2.007], [-10.037, 1.422, -2.007], [-4.015, 0.0, -2.007], [-6.022, 1.422, -2.007], [0.0, 0.0, -2.007], [-2.007, 1.422, -2.007], [-14.051, 2.833, 0.0], [-10.037, 2.833, 0.0], [-6.022, 2.833, 0.0], [-2.007, 2.833, 0.0], [-12.044, 4.245, 0.0], [-8.029, 4.245, 0.0], [-4.015, 4.245, 0.0], [0.0, 4.245, 0.0], [-12.044, 0.0, 2.007], [-14.051, 1.422, 2.007], [-8.029, 0.0, 2.007], [-10.037, 1.422, 2.007], [-4.015, 0.0, 2.007], [-6.022, 1.422, 2.007], [0.0, 0.0, 2.007], [-2.007, 1.422, 2.007], [-14.051, 2.833, 4.015], [-10.037, 2.833, 4.015], [-6.022, 2.833, 4.015], [-2.007, 2.833, 4.015], [-12.044, 4.245, 4.015], [-8.029, 4.245, 4.015], [-4.015, 4.245, 4.015], [0.0, 4.245, 4.015], [-12.044, 0.0, 6.022], [-14.051, 1.422, 6.022], [-8.029, 0.0, 6.022], [-10.037, 1.422, 6.022], [-4.015, 0.0, 6.022], [-6.022, 1.422, 6.022], [0.0, 0.0, 6.022], [-2.007, 1.422, 6.022], [-12.043, 4.197, 7.91], [-7.997, 4.217, 7.988], [-0.048, 4.24, 7.984], [-4.014, 4.266, 8.107], [-10.013, 2.828, 8.035], [-14.078, 2.855, 8.02], [-5.997, 2.791, 8.123], [-2.045, 2.799, 8.111], [-12.047, 5.705, 9.784], [-8.032, 5.661, 9.948], [-16.075, 5.768, 9.885], [-10.038, 1.393, 10.018], [-14.04, 1.445, 10.013], [-3.981, 5.698, 10.161], [-6.039, 1.412, 10.222], [-2.003, 1.536, 10.29], [-12.046, 4.124, 11.584], [-8.185, 4.105, 11.806], [-15.901, 4.195, 11.773], [-4.336, 4.175, 12.282], [-10.143, 2.67, 12.165], [-13.875, 2.59, 12.244], [-6.35, 2.605, 12.488], [-1.664, 2.605, 12.812], [-1.494, 5.329, 13.399], [-11.852, 5.38, 13.497], [-8.412, 5.157, 13.894], [-14.914, 5.334, 13.663], [-5.003, 5.823, 13.871], [-10.207, 1.338, 14.269], [-13.352, 1.384, 14.326], [-6.98, 1.293, 14.643], [-3.062, 1.297, 14.512], [-3.23, 4.131, 14.741], [-0.208, 1.439, 14.604], [-13.354, 4.248, 15.13], [-10.361, 4.26, 15.047], [-0.248, 4.222, 15.333], [-6.348, 4.144, 15.037], [-4.894, 2.323, 15.714], [-11.73, 2.426, 15.83], [-1.777, 2.538, 16.104], [-8.526, 2.845, 15.397], [-14.737, 2.481, 16.057], [-3.212, 0.242, 16.625], [-10.022, 0.353, 16.616], [-13.245, 0.376, 16.694], [-6.369, 0.143, 16.725], [-0.268, 0.388, 16.814], [-1.742, 4.243, 17.834], [-4.692, 4.174, 17.512], [-8.253, 4.168, 17.372], [-11.721, 4.236, 17.57], [-14.787, 4.261, 17.789], [-1.806, 1.401, 18.333], [-4.786, 1.369, 18.063], [-8.148, 1.317, 17.615], [-11.607, 1.411, 18.027], [-14.769, 1.418, 18.269], [-3.373, 3.19, 19.224], [-6.567, 3.174, 18.723], [-9.915, 3.22, 18.744], [-13.122, 3.199, 19.126], [-0.208, 3.184, 19.309], [-1.83, 5.259, 20.163], [-5.008, 5.281, 19.727], [-8.226, 5.327, 19.478], [-11.469, 5.253, 19.709], [-14.638, 5.289, 19.97], [-3.511, 1.407, 20.817], [-6.732, 1.409, 20.434], [-9.796, 1.415, 20.354], [-12.933, 1.384, 20.692], [-0.132, 1.414, 20.914], [-3.694, 4.239, 21.464], [-6.708, 4.233, 21.058], [-9.723, 4.25, 21.009], [-12.98, 4.213, 21.332], [-0.055, 4.237, 21.557]]}}, {"contact_face": "(001)", "contact_strains_percent": [2.8, 2.2], "area_angstrom2": 113.8, "formula": "Al35As65Ga30Ir48Si47", "electron_barrier_eV": 1.17, "hole_barrier_eV": 0.57, "interface_energy_J_per_m2": 1.37, "rough_electron_barriers_at_the_semiconductors_upper_and_lower_faces_from_the_field_in_its_middle_eV": [1.46, 0.88], "k_mesh": [6, 2, 1], "largest_force_eV_per_angstrom": 0.107, "relaxation_settled": true, "thickest_mixed_layer_angstrom": 0.0, "contact_atoms": 95, "contact_atoms_over_3.6_angstrom_from_the_semiconductors": 56, "structure_from_the_learned_potential": {"lattice_angstrom": [[0.0, 5.667, 0.0], [-20.073, 0.0, 0.0], [4.293, -2.716, 38.287]], "species": ["Si", "Si", "Si", "Si", "Si", "Si", "Si", "Si", "Si", "Si", "Si", "Si", "Ir", "Ir", "Ir", "Ir", "Ir", "Ir", "Ir", "Ir", "Ir", "Ir", "Ir", "Ir", "Si", "Si", "Si", "Si", "Si", "Al", "Al", "Al", "Al", "Al", "As", "As", "As", "As", "As", "As", "As", "As", "As", "As", "Ga", "Ga", "Ga", "Ga", "Ga", "Al", "Al", "Al", "Al", "Al", "As", "As", "As", "As", "As", "Ga", "As", "Ga", "As", "Ga", "As", "Ga", "As", "Ga", "As", "Al", "Al", "Al", "Al", "Al", "As", "As", "As", "As", "As", "Ga", "As", "Ga", "As", "Ga", "As", "Ga", "As", "Ga", "As", "Al", "Al", "Al", "Al", "Al", "As", "As", "As", "As", "As", "Ga", "As", "Ga", "As", "Ga", "As", "Ga", "As", "Ga", "As", "Al", "Al", "Al", "Al", "Al", "As", "As", "As", "As", "As", "Ga", "As", "Ga", "As", "Ga", "As", "Ga", "As", "Ga", "As", "As", "As", "As", "As", "As", "Al", "Al", "Al", "Al", "Al", "Ga", "Ga", "Ga", "As", "As", "Ga", "Ga", "As", "As", "As", "As", "As", "As", "As", "As", "Al", "Al", "Al", "Al", "Al", "Si", "Si", "Si", "Si", "Si", "Si", "Ir", "Ir", "Ir", "Ir", "Ir", "Ir", "Ir", "Ir", "Ir", "Ir", "Ir", "Ir", "Si", "Si", "Si", "Si", "Si", "Si", "Si", "Si", "Si", "Si", "Si", "Si", "Ir", "Ir", "Ir", "Ir", "Ir", "Ir", "Ir", "Ir", "Ir", "Ir", "Ir", "Ir", "Si", "Si", "Si", "Si", "Si", "Si", "Si", "Si", "Si", "Si", "Si", "Si", "Ir", "Ir", "Ir", "Ir", "Ir", "Ir", "Ir", "Ir", "Ir", "Ir", "Ir", "Ir"], "cartesian_positions_angstrom": [[-13.787, 5.272, -16.386], [-10.287, 5.278, -16.322], [-6.801, 5.201, -16.491], [-17.328, 5.237, -16.391], [-0.475, 5.228, -16.389], [-3.528, 5.259, -16.507], [-2.0, 3.146, -15.846], [-12.025, 3.217, -15.466], [-5.059, 3.094, -15.687], [-19.052, 3.08, -15.581], [-15.58, 3.219, -15.425], [-8.519, 3.209, -15.456], [-0.621, 1.349, -14.713], [-3.435, 1.353, -14.824], [-10.222, 1.354, -14.475], [-13.841, 1.351, -14.497], [-6.536, 1.354, -14.484], [-17.568, 1.335, -14.435], [-6.647, 4.189, -14.306], [-17.437, 4.177, -14.229], [-10.293, 4.188, -14.12], [-13.774, 4.186, -14.158], [-3.48, 4.183, -14.33], [-0.59, 4.175, -14.247], [-8.378, 5.848, -13.703], [-15.684, 5.859, -13.695], [-12.036, 5.887, -13.6], [-19.25, 5.868, -13.336], [-4.86, 5.875, -13.4], [-2.065, 2.418, -12.896], [-10.093, 2.448, -12.246], [-13.968, 2.459, -12.265], [-6.252, 2.56, -12.28], [-17.812, 2.548, -12.229], [-12.034, 4.163, -11.892], [-15.832, 4.209, -11.923], [-8.223, 4.206, -11.934], [-19.788, 4.132, -11.815], [-4.289, 4.148, -11.856], [-2.014, 1.532, -10.346], [-10.045, 1.388, -10.029], [-14.026, 1.394, -10.04], [-6.074, 1.417, -10.071], [-18.001, 1.408, -10.039], [-0.041, 5.752, -9.975], [-3.978, 5.742, -9.984], [-12.038, 5.655, -9.914], [-8.035, 5.65, -9.923], [-16.033, 5.649, -9.916], [-2.011, 2.802, -8.136], [-14.044, 2.81, -8.029], [-10.036, 2.814, -8.025], [-18.074, 2.836, -8.039], [-6.013, 2.825, -8.05], [-0.02, 4.247, -8.026], [-4.0, 4.245, -8.031], [-12.041, 4.2, -7.978], [-8.031, 4.2, -7.981], [-16.048, 4.199, -7.977], [-16.059, 0.0, -6.022], [-18.066, 1.422, -6.022], [-12.044, 0.0, -6.022], [-14.051, 1.422, -6.022], [-8.029, 0.0, -6.022], [-10.037, 1.422, -6.022], [-4.015, 0.0, -6.022], [-6.022, 1.422, -6.022], [0.0, 0.0, -6.022], [-2.007, 1.422, -6.022], [-18.066, 2.833, -4.015], [-14.051, 2.833, -4.015], [-10.037, 2.833, -4.015], [-6.022, 2.833, -4.015], [-2.007, 2.833, -4.015], [-16.059, 4.245, -4.015], [-12.044, 4.245, -4.015], [-8.029, 4.245, -4.015], [-4.015, 4.245, -4.015], [0.0, 4.245, -4.015], [-16.059, 0.0, -2.007], [-18.066, 1.422, -2.007], [-12.044, 0.0, -2.007], [-14.051, 1.422, -2.007], [-8.029, 0.0, -2.007], [-10.037, 1.422, -2.007], [-4.015, 0.0, -2.007], [-6.022, 1.422, -2.007], [0.0, 0.0, -2.007], [-2.007, 1.422, -2.007], [-18.066, 2.833, 0.0], [-14.051, 2.833, 0.0], [-10.037, 2.833, 0.0], [-6.022, 2.833, 0.0], [-2.007, 2.833, 0.0], [-16.059, 4.245, 0.0], [-12.044, 4.245, 0.0], [-8.029, 4.245, 0.0], [-4.015, 4.245, 0.0], [0.0, 4.245, 0.0], [-16.059, 0.0, 2.007], [-18.066, 1.422, 2.007], [-12.044, 0.0, 2.007], [-14.051, 1.422, 2.007], [-8.029, 0.0, 2.007], [-10.037, 1.422, 2.007], [-4.015, 0.0, 2.007], [-6.022, 1.422, 2.007], [0.0, 0.0, 2.007], [-2.007, 1.422, 2.007], [-18.066, 2.833, 4.015], [-14.051, 2.833, 4.015], [-10.037, 2.833, 4.015], [-6.022, 2.833, 4.015], [-2.007, 2.833, 4.015], [-16.059, 4.245, 4.015], [-12.044, 4.245, 4.015], [-8.029, 4.245, 4.015], [-4.015, 4.245, 4.015], [0.0, 4.245, 4.015], [-16.059, 0.0, 6.022], [-18.066, 1.422, 6.022], [-12.044, 0.0, 6.022], [-14.051, 1.422, 6.022], [-8.029, 0.0, 6.022], [-10.037, 1.422, 6.022], [-4.015, 0.0, 6.022], [-6.022, 1.422, 6.022], [0.0, 0.0, 6.022], [-2.007, 1.422, 6.022], [-16.057, 4.21, 7.936], [-0.02, 4.194, 7.922], [-12.022, 4.2, 7.934], [-4.066, 4.256, 8.108], [-7.992, 4.253, 8.124], [-18.067, 2.83, 8.02], [-14.047, 2.83, 8.023], [-2.06, 2.829, 8.06], [-9.994, 2.818, 8.077], [-6.028, 2.756, 8.18], [-16.054, 5.71, 9.835], [-20.022, 5.72, 9.799], [-12.096, 5.715, 9.824], [-18.031, 1.446, 10.014], [-14.078, 1.449, 10.019], [-8.018, 5.691, 10.172], [-4.039, 5.692, 10.156], [-1.984, 1.388, 10.05], [-10.065, 1.396, 10.1], [-6.028, 1.493, 10.418], [-19.958, 4.12, 11.585], [-16.042, 4.236, 11.747], [-12.155, 4.124, 11.624], [-3.746, 4.029, 12.117], [-8.334, 4.052, 12.25], [-17.985, 2.778, 12.182], [-14.118, 2.752, 12.21], [-1.698, 2.557, 12.237], [-10.372, 2.536, 12.319], [-6.142, 2.724, 12.965], [-19.578, 5.367, 13.49], [-12.576, 5.367, 13.523], [-16.034, 5.575, 13.685], [-2.629, 5.25, 13.836], [-9.556, 5.334, 13.919], [-6.178, 5.975, 14.017], [-17.982, 1.324, 14.202], [-14.133, 1.349, 14.257], [-1.125, 1.389, 14.319], [-11.052, 1.428, 14.413], [-8.061, 1.576, 14.545], [-4.165, 1.407, 14.452], [-4.696, 4.212, 14.559], [-7.67, 4.377, 14.935], [-14.26, 4.228, 14.882], [-17.861, 4.204, 14.81], [-11.244, 4.317, 15.236], [-0.919, 4.29, 15.114], [-16.062, 2.477, 15.386], [-6.104, 2.479, 15.775], [-12.749, 2.493, 15.844], [-19.461, 2.468, 15.671], [-2.627, 2.654, 15.747], [-9.62, 2.632, 15.972], [-17.73, 5.946, 16.437], [-14.385, 5.982, 16.498], [-7.788, 6.092, 16.734], [-4.416, 6.045, 16.592], [-1.058, 6.106, 16.679], [-11.135, 6.111, 16.806], [-12.843, 4.232, 17.598], [-16.055, 4.206, 17.265], [-19.374, 4.2, 17.427], [-2.848, 4.305, 17.45], [-6.032, 4.278, 17.479], [-9.413, 4.296, 17.659], [-12.919, 1.407, 18.03], [-16.086, 1.401, 17.722], [-19.293, 1.374, 17.813], [-2.789, 1.466, 17.984], [-6.039, 1.44, 17.997], [-9.43, 1.442, 18.133], [-14.542, 3.224, 18.83], [-17.683, 3.24, 18.681], [-1.044, 3.293, 18.719], [-4.401, 3.29, 18.933], [-7.7, 3.313, 18.958], [-11.155, 3.318, 18.967], [-12.889, 5.312, 19.765], [-16.106, 5.311, 19.438], [-19.392, 5.259, 19.564], [-2.7, 5.372, 19.693], [-6.017, 5.35, 19.779], [-9.47, 5.343, 19.917], [-14.671, 1.426, 20.445], [-17.718, 1.428, 20.269], [-0.838, 1.469, 20.361], [-4.354, 1.52, 20.592], [-7.711, 1.533, 20.628], [-11.26, 1.535, 20.635], [-14.627, 4.258, 21.086], [-17.679, 4.272, 20.926], [-1.006, 4.296, 20.99], [-4.293, 4.348, 21.198], [-7.696, 4.363, 21.229], [-11.263, 4.362, 21.244]]}, "structure_relaxed_in_r2scan": {"lattice_angstrom": [[0.0, 5.667, 0.0], [-20.073, 0.0, 0.0], [4.334, -2.785, 38.234]], "species": ["Si", "Si", "Si", "Si", "Si", "Si", "Si", "Si", "Si", "Si", "Si", "Si", "Ir", "Ir", "Ir", "Ir", "Ir", "Ir", "Ir", "Ir", "Ir", "Ir", "Ir", "Ir", "Si", "Si", "Si", "Si", "Si", "Al", "Al", "Al", "Al", "Al", "As", "As", "As", "As", "As", "As", "As", "As", "As", "As", "Ga", "Ga", "Ga", "Ga", "Ga", "Al", "Al", "Al", "Al", "Al", "As", "As", "As", "As", "As", "Ga", "As", "Ga", "As", "Ga", "As", "Ga", "As", "Ga", "As", "Al", "Al", "Al", "Al", "Al", "As", "As", "As", "As", "As", "Ga", "As", "Ga", "As", "Ga", "As", "Ga", "As", "Ga", "As", "Al", "Al", "Al", "Al", "Al", "As", "As", "As", "As", "As", "Ga", "As", "Ga", "As", "Ga", "As", "Ga", "As", "Ga", "As", "Al", "Al", "Al", "Al", "Al", "As", "As", "As", "As", "As", "Ga", "As", "Ga", "As", "Ga", "As", "Ga", "As", "Ga", "As", "As", "As", "As", "As", "As", "Al", "Al", "Al", "Al", "Al", "Ga", "Ga", "Ga", "As", "As", "Ga", "Ga", "As", "As", "As", "As", "As", "As", "As", "As", "Al", "Al", "Al", "Al", "Al", "Si", "Si", "Si", "Si", "Si", "Si", "Ir", "Ir", "Ir", "Ir", "Ir", "Ir", "Ir", "Ir", "Ir", "Ir", "Ir", "Ir", "Si", "Si", "Si", "Si", "Si", "Si", "Si", "Si", "Si", "Si", "Si", "Si", "Ir", "Ir", "Ir", "Ir", "Ir", "Ir", "Ir", "Ir", "Ir", "Ir", "Ir", "Ir", "Si", "Si", "Si", "Si", "Si", "Si", "Si", "Si", "Si", "Si", "Si", "Si", "Ir", "Ir", "Ir", "Ir", "Ir", "Ir", "Ir", "Ir", "Ir", "Ir", "Ir", "Ir"], "cartesian_positions_angstrom": [[-13.816, 5.284, -16.327], [-10.305, 5.264, -16.289], [-6.839, 5.201, -16.433], [-17.349, 5.212, -16.262], [-0.447, 5.235, -16.361], [-3.496, 5.256, -16.553], [-1.978, 3.146, -15.848], [-12.067, 3.236, -15.413], [-5.108, 3.131, -15.648], [-19.0, 3.079, -15.536], [-15.61, 3.219, -15.343], [-8.562, 3.207, -15.447], [-0.604, 1.348, -14.729], [-3.432, 1.354, -14.896], [-10.243, 1.329, -14.444], [-13.834, 1.311, -14.466], [-6.531, 1.355, -14.441], [-17.572, 1.335, -14.358], [-6.73, 4.18, -14.27], [-17.432, 4.176, -14.118], [-10.306, 4.152, -14.108], [-13.818, 4.139, -14.09], [-3.478, 4.179, -14.35], [-0.545, 4.165, -14.242], [-8.383, 5.924, -13.644], [-15.688, 5.92, -13.601], [-12.038, 5.899, -13.539], [-19.294, 5.919, -13.283], [-4.822, 5.905, -13.427], [-2.072, 2.416, -12.937], [-10.096, 2.447, -12.217], [-13.972, 2.43, -12.22], [-6.264, 2.559, -12.254], [-17.806, 2.529, -12.161], [-12.042, 4.108, -11.893], [-15.834, 4.174, -11.896], [-8.23, 4.182, -11.933], [-19.809, 4.092, -11.828], [-4.293, 4.148, -11.9], [-2.011, 1.542, -10.359], [-10.039, 1.38, -10.012], [-14.023, 1.376, -10.009], [-6.07, 1.421, -10.051], [-17.994, 1.4, -9.99], [-0.027, 5.758, -10.014], [-3.982, 5.742, -10.03], [-12.029, 5.639, -9.931], [-8.03, 5.64, -9.936], [-16.025, 5.636, -9.907], [-2.013, 2.805, -8.14], [-14.036, 2.815, -8.02], [-10.03, 2.816, -8.022], [-18.075, 2.852, -8.02], [-6.008, 2.837, -8.042], [-0.022, 4.263, -8.046], [-3.997, 4.264, -8.05], [-12.035, 4.206, -7.982], [-8.029, 4.208, -7.981], [-16.041, 4.199, -7.967], [-16.059, 0.0, -6.022], [-18.066, 1.422, -6.022], [-12.044, 0.0, -6.022], [-14.051, 1.422, -6.022], [-8.029, 0.0, -6.022], [-10.037, 1.422, -6.022], [-4.015, 0.0, -6.022], [-6.022, 1.422, -6.022], [0.0, 0.0, -6.022], [-2.007, 1.422, -6.022], [-18.066, 2.833, -4.015], [-14.051, 2.833, -4.015], [-10.037, 2.833, -4.015], [-6.022, 2.833, -4.015], [-2.007, 2.833, -4.015], [-16.059, 4.245, -4.015], [-12.044, 4.245, -4.015], [-8.029, 4.245, -4.015], [-4.015, 4.245, -4.015], [0.0, 4.245, -4.015], [-16.059, 0.0, -2.007], [-18.066, 1.422, -2.007], [-12.044, 0.0, -2.007], [-14.051, 1.422, -2.007], [-8.029, 0.0, -2.007], [-10.037, 1.422, -2.007], [-4.015, 0.0, -2.007], [-6.022, 1.422, -2.007], [0.0, 0.0, -2.007], [-2.007, 1.422, -2.007], [-18.066, 2.833, 0.0], [-14.051, 2.833, 0.0], [-10.037, 2.833, 0.0], [-6.022, 2.833, 0.0], [-2.007, 2.833, 0.0], [-16.059, 4.245, 0.0], [-12.044, 4.245, 0.0], [-8.029, 4.245, 0.0], [-4.015, 4.245, 0.0], [0.0, 4.245, 0.0], [-16.059, 0.0, 2.007], [-18.066, 1.422, 2.007], [-12.044, 0.0, 2.007], [-14.051, 1.422, 2.007], [-8.029, 0.0, 2.007], [-10.037, 1.422, 2.007], [-4.015, 0.0, 2.007], [-6.022, 1.422, 2.007], [0.0, 0.0, 2.007], [-2.007, 1.422, 2.007], [-18.066, 2.833, 4.015], [-14.051, 2.833, 4.015], [-10.037, 2.833, 4.015], [-6.022, 2.833, 4.015], [-2.007, 2.833, 4.015], [-16.059, 4.245, 4.015], [-12.044, 4.245, 4.015], [-8.029, 4.245, 4.015], [-4.015, 4.245, 4.015], [0.0, 4.245, 4.015], [-16.059, 0.0, 6.022], [-18.066, 1.422, 6.022], [-12.044, 0.0, 6.022], [-14.051, 1.422, 6.022], [-8.029, 0.0, 6.022], [-10.037, 1.422, 6.022], [-4.015, 0.0, 6.022], [-6.022, 1.422, 6.022], [0.0, 0.0, 6.022], [-2.007, 1.422, 6.022], [-16.074, 4.232, 7.947], [-0.036, 4.216, 7.947], [-12.055, 4.206, 7.917], [-4.06, 4.286, 8.123], [-8.004, 4.254, 8.046], [-18.081, 2.846, 8.028], [-14.074, 2.836, 8.029], [-2.069, 2.83, 8.083], [-10.02, 2.845, 8.047], [-6.022, 2.784, 8.161], [-16.072, 5.724, 9.849], [-20.046, 5.744, 9.83], [-12.115, 5.727, 9.788], [-18.047, 1.467, 10.045], [-14.099, 1.464, 10.056], [-8.065, 5.708, 10.046], [-4.081, 5.721, 10.195], [-2.006, 1.421, 10.121], [-10.104, 1.412, 10.034], [-6.086, 1.532, 10.389], [-19.938, 4.158, 11.623], [-16.054, 4.234, 11.727], [-12.181, 4.126, 11.566], [-3.814, 4.018, 12.158], [-8.425, 4.114, 11.939], [-17.98, 2.807, 12.215], [-14.129, 2.81, 12.235], [-1.698, 2.65, 12.313], [-10.392, 2.563, 12.233], [-6.468, 2.755, 12.906], [-19.522, 5.38, 13.549], [-12.403, 5.337, 13.501], [-15.935, 5.337, 13.803], [-2.716, 5.183, 13.889], [-9.39, 5.4, 13.676], [-6.276, 5.942, 14.054], [-17.882, 1.341, 14.235], [-14.054, 1.278, 14.219], [-1.144, 1.323, 14.321], [-10.958, 1.392, 14.349], [-8.056, 1.524, 14.653], [-4.194, 1.296, 14.53], [-4.958, 4.107, 14.513], [-7.944, 4.312, 15.219], [-14.032, 4.17, 14.923], [-17.859, 4.2, 14.888], [-10.95, 4.255, 15.169], [-0.934, 4.183, 15.054], [-15.962, 2.429, 15.374], [-6.13, 2.394, 15.82], [-12.586, 2.45, 15.807], [-19.443, 2.381, 15.679], [-2.652, 2.567, 15.772], [-9.573, 2.507, 16.109], [-17.7, 5.942, 16.512], [-14.246, 5.965, 16.471], [-7.836, 6.05, 16.889], [-4.391, 6.049, 16.671], [-1.024, 5.966, 16.633], [-11.069, 6.035, 16.73], [-12.686, 4.227, 17.555], [-15.893, 4.188, 17.216], [-19.396, 4.145, 17.413], [-2.813, 4.264, 17.429], [-5.941, 4.244, 17.469], [-9.495, 4.242, 17.78], [-12.787, 1.406, 18.021], [-15.94, 1.372, 17.685], [-19.36, 1.324, 17.827], [-2.656, 1.422, 17.982], [-6.041, 1.401, 18.069], [-9.562, 1.391, 18.241], [-14.415, 3.173, 18.793], [-17.625, 3.198, 18.582], [-1.015, 3.232, 18.768], [-4.358, 3.228, 18.919], [-7.68, 3.281, 18.951], [-11.152, 3.236, 19.097], [-12.831, 5.279, 19.722], [-16.001, 5.264, 19.364], [-19.364, 5.191, 19.579], [-2.677, 5.315, 19.698], [-6.008, 5.297, 19.77], [-9.508, 5.258, 20.013], [-14.58, 1.362, 20.415], [-17.555, 1.37, 20.202], [-0.842, 1.407, 20.379], [-4.328, 1.463, 20.556], [-7.706, 1.501, 20.634], [-11.276, 1.439, 20.677], [-14.543, 4.191, 21.052], [-17.534, 4.214, 20.832], [-1.018, 4.233, 21.0], [-4.297, 4.288, 21.182], [-7.645, 4.326, 21.237], [-11.393, 4.259, 21.352]]}}, {"contact_face": "(010)", "contact_strains_percent": [2.2, -3.9], "area_angstrom2": 68.3, "formula": "Al21As42Ga22Ir37Si36", "electron_barrier_eV": 0.71, "hole_barrier_eV": 1.03, "interface_energy_J_per_m2": 1.39, "rough_electron_barriers_at_the_semiconductors_upper_and_lower_faces_from_the_field_in_its_middle_eV": [0.54, 0.88], "k_mesh": [6, 2, 1], "largest_force_eV_per_angstrom": 0.058, "relaxation_settled": true, "thickest_mixed_layer_angstrom": 0.1, "contact_atoms": 73, "contact_atoms_over_3.6_angstrom_from_the_semiconductors": 52, "structure_from_the_learned_potential": {"lattice_angstrom": [[0.0, 5.667, 0.0], [-12.044, 0.0, 0.0], [-5.801, 2.706, 43.87]], "species": ["Si", "Ir", "Si", "Si", "Ir", "Ir", "Ir", "Si", "Ir", "Ir", "Si", "Ir", "Si", "Si", "Si", "Ir", "As", "Ga", "Ga", "As", "As", "Ga", "Al", "Al", "As", "As", "Al", "As", "As", "As", "As", "Ga", "Ga", "Ga", "Al", "Al", "Al", "As", "As", "As", "Ga", "As", "Ga", "As", "Ga", "As", "Al", "Al", "Al", "As", "As", "As", "Ga", "As", "Ga", "As", "Ga", "As", "Al", "Al", "Al", "As", "As", "As", "Ga", "As", "Ga", "As", "Ga", "As", "Al", "Al", "Al", "As", "As", "As", "Ga", "As", "Ga", "As", "Ga", "As", "As", "As", "As", "Al", "Al", "Al", "Ga", "Ga", "As", "As", "Ga", "As", "As", "Al", "As", "Al", "As", "Al", "Ir", "Ga", "Ir", "Ir", "Si", "Si", "Si", "Ir", "Ir", "Si", "Si", "Ir", "Ir", "Ir", "Ir", "Si", "Si", "Si", "Ir", "Ir", "Si", "Si", "Ir", "Ir", "Si", "Si", "Si", "Si", "Si", "Si", "Ir", "Ir", "Ir", "Ir", "Ir", "Ir", "Si", "Si", "Ir", "Ir", "Si", "Si", "Si", "Si", "Si", "Si", "Ir", "Ir", "Ir", "Ir", "Ir", "Ir", "Si", "Si", "Ir", "Ir", "Si", "Si"], "cartesian_positions_angstrom": [[-4.321, 0.341, -17.827], [-2.129, 1.38, -17.866], [-6.642, 3.237, -17.79], [-0.49, 3.09, -17.8], [-8.757, 4.274, -17.758], [-2.685, 4.2, -17.79], [-8.326, 1.429, -17.714], [-10.525, 0.475, -17.745], [-5.752, 1.542, -16.406], [-11.198, 4.32, -16.345], [-1.298, 5.268, -16.346], [-5.076, 4.354, -16.314], [-9.75, 2.457, -16.2], [-7.308, 5.272, -16.184], [-3.537, 2.472, -16.172], [-11.939, 1.414, -15.858], [-2.174, 1.533, -14.416], [-4.249, 5.414, -14.22], [-11.43, 5.142, -14.111], [-9.957, 1.527, -13.989], [-5.996, 1.464, -13.95], [-7.96, 5.645, -13.935], [-2.053, 2.747, -12.195], [-5.985, 2.914, -12.024], [-3.961, 4.248, -12.058], [-0.052, 4.212, -12.0], [-10.066, 2.866, -11.925], [-8.048, 4.233, -11.966], [-2.003, 1.441, -10.094], [-6.001, 1.423, -10.056], [-10.034, 1.388, -9.996], [-3.994, 5.665, -10.058], [-0.023, 5.682, -10.014], [-8.001, 5.671, -9.998], [-2.017, 2.825, -8.045], [-6.008, 2.822, -8.034], [-10.038, 2.837, -8.014], [-4.011, 4.248, -8.041], [-0.01, 4.235, -8.03], [-8.02, 4.231, -8.015], [-8.029, 0.0, -6.022], [-10.037, 1.422, -6.022], [-4.015, 0.0, -6.022], [-6.022, 1.422, -6.022], [0.0, 0.0, -6.022], [-2.007, 1.422, -6.022], [-10.037, 2.833, -4.015], [-6.022, 2.833, -4.015], [-2.007, 2.833, -4.015], [-8.029, 4.245, -4.015], [-4.015, 4.245, -4.015], [0.0, 4.245, -4.015], [-8.029, 0.0, -2.007], [-10.037, 1.422, -2.007], [-4.015, 0.0, -2.007], [-6.022, 1.422, -2.007], [0.0, 0.0, -2.007], [-2.007, 1.422, -2.007], [-10.037, 2.833, 0.0], [-6.022, 2.833, 0.0], [-2.007, 2.833, 0.0], [-8.029, 4.245, 0.0], [-4.015, 4.245, 0.0], [0.0, 4.245, 0.0], [-8.029, 0.0, 2.007], [-10.037, 1.422, 2.007], [-4.015, 0.0, 2.007], [-6.022, 1.422, 2.007], [0.0, 0.0, 2.007], [-2.007, 1.422, 2.007], [-10.037, 2.833, 4.015], [-6.022, 2.833, 4.015], [-2.007, 2.833, 4.015], [-8.029, 4.245, 4.015], [-4.015, 4.245, 4.015], [0.0, 4.245, 4.015], [-8.029, 0.0, 6.022], [-10.037, 1.422, 6.022], [-4.015, 0.0, 6.022], [-6.022, 1.422, 6.022], [0.0, 0.0, 6.022], [-2.007, 1.422, 6.022], [-4.054, 4.154, 7.928], [-12.003, 4.205, 7.991], [-8.035, 4.303, 8.082], [-6.106, 2.843, 8.005], [-2.0, 2.837, 8.063], [-9.966, 2.805, 8.069], [-4.206, 5.782, 9.661], [-11.901, 5.778, 9.841], [-2.069, 1.284, 10.079], [-6.102, 1.545, 10.077], [-8.019, 5.598, 10.215], [-9.914, 1.479, 10.165], [-11.857, 3.984, 11.55], [-2.1, 3.282, 11.843], [-4.071, 4.732, 11.882], [-5.001, 2.295, 12.172], [-7.938, 4.317, 12.426], [-9.947, 2.586, 12.501], [-2.734, 1.115, 12.591], [-0.478, 5.951, 12.814], [-5.647, 4.185, 13.837], [-11.571, 4.067, 14.222], [-9.34, 5.166, 14.21], [-1.243, 2.292, 14.26], [-3.436, 5.211, 14.362], [-10.93, 1.284, 14.365], [-4.922, 1.39, 14.416], [-7.021, 2.329, 14.465], [-4.318, 3.19, 15.848], [-2.076, 4.109, 15.874], [-8.522, 1.27, 15.827], [-7.916, 4.114, 15.877], [-2.518, 1.315, 15.983], [-10.136, 3.066, 15.86], [-6.308, 5.845, 15.893], [-0.385, 5.844, 15.908], [-10.977, 1.222, 17.491], [-4.986, 1.236, 17.571], [-7.21, 2.248, 17.615], [-1.149, 2.252, 17.629], [-11.573, 4.048, 17.458], [-5.549, 4.056, 17.684], [-9.348, 5.097, 17.578], [-3.338, 5.101, 17.65], [-10.265, 3.094, 19.262], [-4.146, 3.04, 19.311], [-0.248, 5.898, 19.264], [-6.347, 5.924, 19.287], [-8.566, 1.298, 19.303], [-2.505, 1.264, 19.307], [-8.033, 4.132, 19.271], [-1.921, 4.104, 19.286], [-11.006, 1.193, 21.017], [-4.988, 1.205, 20.987], [-7.215, 2.262, 20.991], [-1.151, 2.248, 20.988], [-11.527, 4.027, 21.053], [-5.546, 4.047, 20.968], [-9.322, 5.073, 21.009], [-3.311, 5.091, 20.972], [-10.213, 3.051, 22.75], [-4.152, 3.054, 22.636], [-0.301, 5.912, 22.723], [-6.318, 5.907, 22.694], [-8.54, 1.272, 22.704], [-2.51, 1.272, 22.674], [-8.005, 4.109, 22.737], [-1.958, 4.111, 22.675], [-10.99, 1.259, 24.442], [-4.946, 1.238, 24.421], [-7.148, 2.242, 24.341], [-1.203, 2.285, 24.388], [-11.618, 4.103, 24.482], [-5.517, 4.057, 24.284], [-9.387, 5.11, 24.363], [-3.308, 5.103, 24.356]]}, "structure_relaxed_in_r2scan": {"lattice_angstrom": [[0.0, 5.667, 0.0], [-12.044, 0.0, 0.0], [-5.77, 2.712, 43.636]], "species": ["Si", "Ir", "Si", "Si", "Ir", "Ir", "Ir", "Si", "Ir", "Ir", "Si", "Ir", "Si", "Si", "Si", "Ir", "As", "Ga", "Ga", "As", "As", "Ga", "Al", "Al", "As", "As", "Al", "As", "As", "As", "As", "Ga", "Ga", "Ga", "Al", "Al", "Al", "As", "As", "As", "Ga", "As", "Ga", "As", "Ga", "As", "Al", "Al", "Al", "As", "As", "As", "Ga", "As", "Ga", "As", "Ga", "As", "Al", "Al", "Al", "As", "As", "As", "Ga", "As", "Ga", "As", "Ga", "As", "Al", "Al", "Al", "As", "As", "As", "Ga", "As", "Ga", "As", "Ga", "As", "As", "As", "As", "Al", "Al", "Al", "Ga", "Ga", "As", "As", "Ga", "As", "As", "Al", "As", "Al", "As", "Al", "Ir", "Ga", "Ir", "Ir", "Si", "Si", "Si", "Ir", "Ir", "Si", "Si", "Ir", "Ir", "Ir", "Ir", "Si", "Si", "Si", "Ir", "Ir", "Si", "Si", "Ir", "Ir", "Si", "Si", "Si", "Si", "Si", "Si", "Ir", "Ir", "Ir", "Ir", "Ir", "Ir", "Si", "Si", "Ir", "Ir", "Si", "Si", "Si", "Si", "Si", "Si", "Ir", "Ir", "Ir", "Ir", "Ir", "Ir", "Si", "Si", "Ir", "Ir", "Si", "Si"], "cartesian_positions_angstrom": [[-4.32, 0.329, -17.768], [-2.144, 1.296, -17.79], [-6.676, 3.205, -17.762], [-0.549, 3.045, -17.719], [-8.82, 4.187, -17.818], [-2.723, 4.121, -17.751], [-8.285, 1.341, -17.816], [-10.512, 0.425, -17.718], [-5.769, 1.531, -16.368], [-11.222, 4.296, -16.311], [-1.32, 5.229, -16.289], [-5.098, 4.341, -16.294], [-9.703, 2.442, -16.258], [-7.365, 5.247, -16.203], [-3.568, 2.459, -16.105], [-11.907, 1.42, -15.859], [-2.199, 1.497, -14.366], [-4.27, 5.426, -14.199], [-11.494, 5.178, -14.106], [-9.932, 1.554, -14.037], [-6.01, 1.46, -13.901], [-7.97, 5.648, -13.951], [-2.055, 2.742, -12.183], [-5.979, 2.929, -12.006], [-3.958, 4.259, -12.036], [-0.056, 4.225, -11.992], [-10.061, 2.876, -11.97], [-8.045, 4.246, -11.966], [-1.995, 1.45, -10.074], [-6.005, 1.431, -10.047], [-10.039, 1.407, -10.019], [-3.986, 5.686, -10.05], [-0.017, 5.69, -10.006], [-8.012, 5.689, -10.005], [-2.011, 2.84, -8.042], [-6.009, 2.834, -8.034], [-10.035, 2.841, -8.026], [-4.009, 4.26, -8.035], [-0.002, 4.245, -8.022], [-8.021, 4.245, -8.016], [-8.029, 0.0, -6.022], [-10.037, 1.422, -6.022], [-4.015, 0.0, -6.022], [-6.022, 1.422, -6.022], [0.0, 0.0, -6.022], [-2.007, 1.422, -6.022], [-10.037, 2.833, -4.015], [-6.022, 2.833, -4.015], [-2.007, 2.833, -4.015], [-8.029, 4.245, -4.015], [-4.015, 4.245, -4.015], [0.0, 4.245, -4.015], [-8.029, 0.0, -2.007], [-10.037, 1.422, -2.007], [-4.015, 0.0, -2.007], [-6.022, 1.422, -2.007], [0.0, 0.0, -2.007], [-2.007, 1.422, -2.007], [-10.037, 2.833, 0.0], [-6.022, 2.833, 0.0], [-2.007, 2.833, 0.0], [-8.029, 4.245, 0.0], [-4.015, 4.245, 0.0], [0.0, 4.245, 0.0], [-8.029, 0.0, 2.007], [-10.037, 1.422, 2.007], [-4.015, 0.0, 2.007], [-6.022, 1.422, 2.007], [0.0, 0.0, 2.007], [-2.007, 1.422, 2.007], [-10.037, 2.833, 4.015], [-6.022, 2.833, 4.015], [-2.007, 2.833, 4.015], [-8.029, 4.245, 4.015], [-4.015, 4.245, 4.015], [0.0, 4.245, 4.015], [-8.029, 0.0, 6.022], [-10.037, 1.422, 6.022], [-4.015, 0.0, 6.022], [-6.022, 1.422, 6.022], [0.0, 0.0, 6.022], [-2.007, 1.422, 6.022], [-4.047, 4.176, 7.95], [-12.004, 4.215, 7.991], [-8.024, 4.302, 8.082], [-6.089, 2.838, 8.025], [-2.0, 2.838, 8.076], [-9.964, 2.808, 8.079], [-4.19, 5.774, 9.742], [-11.921, 5.775, 9.863], [-2.062, 1.305, 10.098], [-6.105, 1.537, 10.102], [-8.023, 5.573, 10.235], [-9.919, 1.469, 10.161], [-11.889, 3.984, 11.565], [-2.106, 3.222, 11.848], [-4.025, 4.677, 11.931], [-5.056, 2.272, 12.234], [-7.969, 4.337, 12.447], [-9.974, 2.638, 12.467], [-2.71, 1.098, 12.756], [-0.413, 5.981, 12.839], [-5.696, 4.17, 13.856], [-11.528, 4.119, 14.271], [-9.296, 5.165, 14.275], [-1.136, 2.375, 14.249], [-3.55, 5.147, 14.404], [-10.866, 1.329, 14.385], [-5.01, 1.363, 14.463], [-7.093, 2.298, 14.497], [-4.267, 3.149, 15.852], [-2.044, 4.092, 15.81], [-8.538, 1.214, 15.957], [-7.902, 4.057, 15.948], [-2.529, 1.266, 15.746], [-10.107, 3.07, 15.891], [-6.341, 5.807, 15.94], [-0.398, 5.863, 15.878], [-11.026, 1.247, 17.453], [-4.911, 1.282, 17.526], [-7.121, 2.283, 17.618], [-1.219, 2.231, 17.531], [-11.63, 4.076, 17.394], [-5.512, 4.1, 17.655], [-9.423, 5.081, 17.582], [-3.295, 5.11, 17.599], [-10.285, 3.077, 19.192], [-4.109, 3.062, 19.272], [-0.28, 5.909, 19.213], [-6.38, 5.898, 19.206], [-8.611, 1.246, 19.124], [-2.491, 1.266, 19.285], [-8.015, 4.08, 19.2], [-1.917, 4.094, 19.259], [-10.995, 1.199, 20.949], [-4.98, 1.204, 20.833], [-7.221, 2.232, 20.861], [-1.152, 2.225, 20.971], [-11.563, 4.027, 20.964], [-5.53, 4.045, 20.882], [-9.377, 5.069, 20.875], [-3.316, 5.08, 20.934], [-10.179, 3.07, 22.609], [-4.157, 3.025, 22.529], [-0.315, 5.873, 22.604], [-6.336, 5.914, 22.543], [-8.557, 1.232, 22.604], [-2.552, 1.219, 22.682], [-7.977, 4.07, 22.522], [-1.936, 4.053, 22.654], [-10.944, 1.277, 24.282], [-4.996, 1.254, 24.293], [-7.145, 2.258, 24.171], [-1.091, 2.287, 24.24], [-11.557, 4.125, 24.327], [-5.554, 4.079, 24.13], [-9.34, 5.076, 24.183], [-3.415, 5.108, 24.195]]}}, {"contact_face": "(001)", "contact_strains_percent": [4.4, 0.7], "area_angstrom2": 113.8, "formula": "Al35As64Ga30Ir72Si62", "electron_barrier_eV": 0.74, "hole_barrier_eV": 1.0, "interface_energy_J_per_m2": 1.25, "k_mesh": [4, 2, 1], "largest_force_eV_per_angstrom": 0.111, "relaxation_settled": true, "thickest_mixed_layer_angstrom": 0.0, "contact_atoms": 134, "contact_atoms_over_3.6_angstrom_from_the_semiconductors": 92, "structure_from_the_learned_potential": {"lattice_angstrom": [[-8.029, 5.667, 0.0], [-4.015, -11.333, 0.0], [2.664, -4.687, 42.894]], "species": ["Ir", "Ir", "Ir", "Ir", "Ir", "Ir", "Si", "Si", "Si", "Si", "Si", "Si", "Si", "Si", "Si", "Si", "Si", "Si", "Ir", "Ir", "Ir", "Ir", "Ir", "Ir", "Ir", "Ir", "Ir", "Ir", "Ir", "Ir", "Al", "Al", "As", "Al", "Al", "As", "As", "Al", "As", "As", "As", "As", "As", "As", "As", "Ga", "Ga", "Ga", "Ga", "Ga", "Al", "Al", "Al", "Al", "Al", "As", "As", "As", "As", "As", "Ga", "As", "Ga", "As", "Ga", "As", "Ga", "As", "Ga", "As", "Al", "Al", "Al", "Al", "Al", "As", "As", "As", "As", "As", "Ga", "As", "Ga", "As", "Ga", "As", "Ga", "As", "Ga", "As", "Al", "Al", "Al", "Al", "Al", "As", "As", "As", "As", "As", "Ga", "As", "Ga", "As", "Ga", "As", "Ga", "As", "Ga", "As", "Al", "Al", "Al", "Al", "Al", "As", "As", "As", "As", "As", "Ga", "As", "Ga", "As", "Ga", "As", "Ga", "As", "Ga", "As", "As", "As", "As", "As", "As", "Al", "Al", "Al", "Al", "Al", "Ga", "Ga", "As", "Ga", "As", "Ga", "As", "As", "Ga", "As", "As", "As", "Al", "Al", "Al", "As", "Al", "Al", "As", "Si", "Si", "Ir", "Ir", "Ir", "Ir", "Ir", "Ir", "Ir", "Ir", "Ir", "Ir", "Ir", "Ir", "Si", "Si", "Si", "Si", "Si", "Si", "Si", "Si", "Si", "Si", "Si", "Si", "Ir", "Ir", "Ir", "Ir", "Ir", "Ir", "Ir", "Ir", "Ir", "Ir", "Ir", "Ir", "Si", "Si", "Si", "Si", "Si", "Si", "Si", "Si", "Si", "Si", "Si", "Si", "Ir", "Ir", "Ir", "Ir", "Ir", "Ir", "Ir", "Ir", "Ir", "Ir", "Ir", "Ir", "Si", "Si", "Si", "Si", "Si", "Si", "Si", "Si", "Si", "Si", "Si", "Si", "Ir", "Ir", "Ir", "Ir", "Ir", "Ir", "Ir", "Ir", "Ir", "Ir", "Ir", "Ir", "Si", "Si", "Si", "Si", "Si", "Si", "Si", "Si", "Si", "Si", "Si", "Si", "Ir", "Ir", "Ir", "Ir", "Ir", "Ir"], "cartesian_positions_angstrom": [[-2.928, 0.666, -16.606], [-3.453, -6.042, -16.563], [-8.445, 4.449, -16.524], [-9.0, -2.126, -16.515], [-5.454, 2.496, -16.48], [-6.382, -4.084, -16.408], [-4.001, -3.605, -15.737], [-9.162, 0.274, -15.71], [-4.608, -10.223, -15.691], [-6.609, -1.732, -15.656], [-10.03, -6.394, -15.666], [-7.128, -8.222, -15.662], [-4.036, -0.785, -15.101], [-4.537, -7.484, -15.05], [-10.063, -3.599, -14.992], [-6.371, 1.176, -14.797], [-1.438, -2.793, -14.65], [-7.347, -5.508, -14.569], [-7.168, 3.479, -14.084], [-4.754, -5.178, -14.029], [-4.082, 1.384, -13.972], [-1.688, -0.282, -13.935], [-7.85, -3.056, -13.913], [-10.302, -1.22, -13.743], [-8.342, 0.906, -13.622], [-3.626, -2.53, -13.595], [-3.969, -9.246, -13.567], [-5.966, -0.854, -13.524], [-9.667, -5.368, -13.487], [-6.312, -7.527, -13.496], [-2.584, -4.51, -12.697], [-5.806, -3.468, -12.579], [-7.764, 5.168, -12.46], [-5.666, 2.48, -12.389], [-2.16, 1.701, -12.299], [-8.129, -1.14, -12.3], [-3.775, -0.512, -12.282], [-9.824, -3.233, -12.215], [-4.289, -6.856, -12.189], [-8.239, -6.863, -12.071], [-2.043, -4.284, -10.207], [-5.984, -4.153, -10.14], [-6.068, 1.448, -10.115], [-9.977, -4.13, -9.946], [-1.978, 1.4, -9.905], [-7.97, -5.567, -10.014], [-8.065, -0.012, -9.982], [-7.948, 5.716, -9.964], [-4.063, -5.659, -9.917], [-4.039, 0.109, -9.831], [-2.01, -2.886, -8.108], [-6.009, 2.816, -8.057], [-6.026, -2.866, -8.053], [-6.049, -8.45, -7.976], [-10.026, -2.779, -7.953], [-8.022, 4.197, -8.049], [-8.043, -7.061, -8.049], [-4.019, -1.482, -8.015], [-8.006, -1.433, -8.007], [-4.028, -7.106, -7.982], [-8.029, -5.667, -6.022], [-6.022, 1.422, -6.022], [-8.029, 0.0, -6.022], [-10.037, -4.245, -6.022], [-4.015, -5.667, -6.022], [-6.022, -9.911, -6.022], [-4.015, 0.0, -6.022], [-6.022, -4.245, -6.022], [0.0, 0.0, -6.022], [-2.007, -4.245, -6.022], [-6.022, 2.833, -4.015], [-10.037, -2.833, -4.015], [-6.022, -8.5, -4.015], [-6.022, -2.833, -4.015], [-2.007, -2.833, -4.015], [-8.029, -7.089, -4.015], [-8.029, -1.422, -4.015], [-4.015, -7.089, -4.015], [-4.015, -1.422, -4.015], [-8.029, 4.245, -4.015], [-8.029, -5.667, -2.007], [-6.022, 1.422, -2.007], [-8.029, 0.0, -2.007], [-10.037, -4.245, -2.007], [-4.015, -5.667, -2.007], [-6.022, -9.911, -2.007], [-4.015, 0.0, -2.007], [-6.022, -4.245, -2.007], [0.0, 0.0, -2.007], [-2.007, -4.245, -2.007], [-6.022, 2.833, 0.0], [-10.037, -2.833, 0.0], [-6.022, -8.5, 0.0], [-6.022, -2.833, 0.0], [-2.007, -2.833, 0.0], [-8.029, -7.089, 0.0], [-8.029, -1.422, 0.0], [-4.015, -7.089, 0.0], [-4.015, -1.422, 0.0], [-8.029, 4.245, 0.0], [-8.029, -5.667, 2.007], [-6.022, 1.422, 2.007], [-8.029, 0.0, 2.007], [-10.037, -4.245, 2.007], [-4.015, -5.667, 2.007], [-6.022, -9.911, 2.007], [-4.015, 0.0, 2.007], [-6.022, -4.245, 2.007], [0.0, 0.0, 2.007], [-2.007, -4.245, 2.007], [-6.022, 2.833, 4.015], [-10.037, -2.833, 4.015], [-6.022, -8.5, 4.015], [-6.022, -2.833, 4.015], [-2.007, -2.833, 4.015], [-8.029, -7.089, 4.015], [-8.029, -1.422, 4.015], [-4.015, -7.089, 4.015], [-4.015, -1.422, 4.015], [-8.029, 4.245, 4.015], [-8.029, -5.667, 6.022], [-6.022, 1.422, 6.022], [-8.029, 0.0, 6.022], [-10.037, -4.245, 6.022], [-4.015, -5.667, 6.022], [-6.022, -9.911, 6.022], [-4.015, 0.0, 6.022], [-6.022, -4.245, 6.022], [0.0, 0.0, 6.022], [-2.007, -4.245, 6.022], [-4.005, -7.178, 7.954], [-8.022, -7.09, 8.028], [-8.054, -1.472, 8.031], [-8.045, 4.291, 8.066], [-4.008, -1.39, 8.082], [-6.039, 2.918, 7.951], [-2.01, -2.779, 8.014], [-6.04, -8.521, 8.018], [-6.005, -2.814, 8.012], [-10.042, -2.923, 8.085], [-4.054, -5.653, 9.799], [-7.973, 0.129, 9.848], [-5.95, 1.472, 9.889], [-8.088, -5.671, 10.015], [-6.062, -4.282, 9.971], [-3.943, 0.04, 10.116], [-2.038, -4.243, 10.048], [-1.945, 1.49, 10.075], [-8.118, 5.5, 10.231], [-10.107, -4.296, 10.142], [-4.238, -6.616, 12.14], [-4.322, -1.237, 12.244], [-5.75, -3.23, 12.171], [-6.127, 1.937, 12.242], [-8.524, 4.095, 12.346], [-7.76, -0.381, 12.303], [-5.781, -8.835, 12.319], [-9.673, -3.278, 12.376], [-8.145, -6.694, 12.379], [-2.174, -3.944, 12.441], [-11.019, -4.961, 13.883], [-9.944, -0.625, 13.541], [-4.179, -4.576, 13.545], [-6.314, 4.023, 13.656], [-7.612, -2.391, 13.557], [-3.954, 2.282, 13.554], [-1.337, 0.464, 13.753], [-8.211, 1.762, 13.715], [-3.774, -8.452, 13.771], [-2.613, -2.082, 13.859], [-5.802, -0.032, 13.853], [-6.173, -6.748, 13.889], [-8.705, -5.052, 14.078], [-6.373, -4.25, 14.67], [-3.455, 0.279, 14.777], [-8.426, 4.108, 14.956], [-5.854, 2.161, 15.046], [-9.393, -2.424, 15.038], [-3.857, -6.309, 15.078], [-9.304, 0.232, 15.686], [-6.754, -1.751, 15.739], [-3.782, -3.462, 15.685], [-7.29, -8.207, 15.666], [-4.822, -10.372, 16.011], [-9.748, -6.328, 15.913], [-6.996, 0.663, 16.467], [-7.386, -5.906, 16.524], [-4.425, -1.095, 16.41], [-4.962, -7.834, 16.511], [-1.438, -3.125, 16.473], [-10.522, -3.975, 16.339], [-5.224, 3.06, 17.253], [-5.783, -3.575, 16.965], [-2.828, 1.283, 17.119], [-3.209, -5.443, 17.237], [-7.772, 4.817, 17.173], [-8.794, -1.632, 17.224], [-5.064, 0.611, 18.0], [-5.583, -6.014, 18.028], [-2.394, -1.292, 17.823], [-3.042, -7.866, 18.019], [-7.628, 2.442, 18.04], [-8.379, -4.131, 17.85], [-7.587, -0.216, 18.796], [-8.124, -6.723, 18.811], [-4.92, -2.064, 18.68], [-5.582, -8.718, 18.75], [-2.148, -3.895, 18.804], [-10.958, -4.902, 18.757], [-7.269, -2.706, 19.575], [-3.922, 2.034, 19.684], [-4.685, -4.462, 19.629], [-1.331, 0.185, 19.548], [-9.996, -0.782, 19.746], [-6.678, 3.968, 19.712], [-5.619, -0.305, 20.163], [-6.2, -6.96, 20.203], [-3.031, -2.112, 20.098], [-3.652, -8.775, 20.184], [-8.283, 1.543, 20.205], [-9.062, -4.979, 20.108], [-5.846, 2.216, 21.042], [-6.557, -4.412, 21.078], [-3.176, 0.29, 21.084], [-3.888, -6.229, 21.066], [-8.591, 4.137, 21.052], [-9.173, -2.549, 21.054], [-6.622, -1.79, 21.822], [-7.322, -8.416, 21.871], [-4.034, -3.57, 21.819], [-4.664, -10.244, 21.824], [-9.382, 0.076, 21.95], [-10.057, -6.477, 21.886], [-6.881, 0.696, 22.685], [-7.609, -5.904, 22.642], [-4.202, -1.183, 22.737], [-4.961, -7.713, 22.748], [-1.663, -2.966, 22.663], [-10.204, -4.029, 22.747], [-5.237, 3.064, 23.235], [-5.924, -3.516, 23.362], [-2.504, 1.167, 23.31], [-3.345, -5.31, 23.25], [-7.989, 5.049, 23.327], [-8.479, -1.722, 23.279], [-5.025, 0.563, 24.154], [-5.675, -5.944, 24.147], [-2.284, -1.217, 24.201], [-3.042, -7.951, 24.118], [-7.7, 2.499, 24.018], [-8.288, -4.118, 24.147], [-7.587, -0.163, 24.872], [-8.202, -6.803, 24.85], [-4.82, -2.017, 25.053], [-5.562, -8.646, 24.957], [-2.199, -3.918, 24.866], [-10.871, -4.856, 25.026], [-7.372, -2.604, 25.925], [-3.994, 2.104, 25.741], [-4.501, -4.572, 25.847], [-1.352, 0.244, 25.983], [-10.049, -0.731, 25.674], [-6.543, 3.92, 25.72]]}, "structure_relaxed_in_r2scan": {"lattice_angstrom": [[-8.029, 5.667, 0.0], [-4.015, -11.333, 0.0], [2.703, -4.682, 42.763]], "species": ["Ir", "Ir", "Ir", "Ir", "Ir", "Ir", "Si", "Si", "Si", "Si", "Si", "Si", "Si", "Si", "Si", "Si", "Si", "Si", "Ir", "Ir", "Ir", "Ir", "Ir", "Ir", "Ir", "Ir", "Ir", "Ir", "Ir", "Ir", "Al", "Al", "As", "Al", "Al", "As", "As", "Al", "As", "As", "As", "As", "As", "As", "As", "Ga", "Ga", "Ga", "Ga", "Ga", "Al", "Al", "Al", "Al", "Al", "As", "As", "As", "As", "As", "Ga", "As", "Ga", "As", "Ga", "As", "Ga", "As", "Ga", "As", "Al", "Al", "Al", "Al", "Al", "As", "As", "As", "As", "As", "Ga", "As", "Ga", "As", "Ga", "As", "Ga", "As", "Ga", "As", "Al", "Al", "Al", "Al", "Al", "As", "As", "As", "As", "As", "Ga", "As", "Ga", "As", "Ga", "As", "Ga", "As", "Ga", "As", "Al", "Al", "Al", "Al", "Al", "As", "As", "As", "As", "As", "Ga", "As", "Ga", "As", "Ga", "As", "Ga", "As", "Ga", "As", "As", "As", "As", "As", "As", "Al", "Al", "Al", "Al", "Al", "Ga", "Ga", "As", "Ga", "As", "Ga", "As", "As", "Ga", "As", "As", "As", "Al", "Al", "Al", "As", "Al", "Al", "As", "Si", "Si", "Ir", "Ir", "Ir", "Ir", "Ir", "Ir", "Ir", "Ir", "Ir", "Ir", "Ir", "Ir", "Si", "Si", "Si", "Si", "Si", "Si", "Si", "Si", "Si", "Si", "Si", "Si", "Ir", "Ir", "Ir", "Ir", "Ir", "Ir", "Ir", "Ir", "Ir", "Ir", "Ir", "Ir", "Si", "Si", "Si", "Si", "Si", "Si", "Si", "Si", "Si", "Si", "Si", "Si", "Ir", "Ir", "Ir", "Ir", "Ir", "Ir", "Ir", "Ir", "Ir", "Ir", "Ir", "Ir", "Si", "Si", "Si", "Si", "Si", "Si", "Si", "Si", "Si", "Si", "Si", "Si", "Ir", "Ir", "Ir", "Ir", "Ir", "Ir", "Ir", "Ir", "Ir", "Ir", "Ir", "Ir", "Si", "Si", "Si", "Si", "Si", "Si", "Si", "Si", "Si", "Si", "Si", "Si", "Ir", "Ir", "Ir", "Ir", "Ir", "Ir"], "cartesian_positions_angstrom": [[-2.976, 0.653, -16.612], [-3.499, -6.031, -16.519], [-8.421, 4.408, -16.342], [-9.082, -2.064, -16.426], [-5.446, 2.49, -16.457], [-6.262, -4.164, -16.412], [-3.912, -3.527, -15.752], [-9.163, 0.187, -15.492], [-4.659, -10.267, -15.632], [-6.681, -1.774, -15.661], [-9.998, -6.44, -15.586], [-7.142, -8.189, -15.66], [-4.081, -0.759, -15.084], [-4.558, -7.5, -15.003], [-10.062, -3.664, -14.924], [-6.495, 1.03, -14.893], [-1.351, -2.798, -14.546], [-7.333, -5.49, -14.569], [-6.953, 3.288, -14.047], [-4.711, -5.158, -14.032], [-4.22, 1.486, -13.978], [-1.86, -0.214, -13.927], [-7.873, -3.126, -13.967], [-10.346, -1.309, -13.769], [-8.321, 0.88, -13.446], [-3.582, -2.497, -13.579], [-4.004, -9.303, -13.533], [-5.961, -0.88, -13.522], [-9.732, -5.438, -13.404], [-6.34, -7.476, -13.48], [-2.602, -4.529, -12.721], [-5.796, -3.461, -12.633], [-7.876, 5.035, -12.531], [-5.683, 2.406, -12.175], [-2.267, 1.736, -12.316], [-8.099, -1.241, -12.23], [-3.849, -0.467, -12.232], [-9.787, -3.25, -12.205], [-4.292, -6.791, -12.174], [-8.288, -6.915, -12.011], [-2.034, -4.277, -10.205], [-5.995, -4.127, -10.168], [-6.077, 1.358, -9.996], [-10.012, -4.157, -9.952], [-1.946, 1.431, -9.926], [-7.976, -5.559, -10.017], [-8.1, -0.067, -9.955], [-7.962, 5.664, -10.067], [-4.069, -5.625, -9.926], [-3.973, 0.112, -9.793], [-1.993, -2.886, -8.11], [-6.018, 2.841, -8.036], [-6.023, -2.866, -8.069], [-6.032, -8.444, -7.991], [-10.046, -2.796, -7.972], [-8.028, 4.225, -8.061], [-8.036, -7.054, -8.046], [-4.005, -1.493, -7.994], [-8.021, -1.456, -7.973], [-4.024, -7.081, -7.99], [-8.029, -5.667, -6.022], [-6.022, 1.422, -6.022], [-8.029, 0.0, -6.022], [-10.037, -4.245, -6.022], [-4.015, -5.667, -6.022], [-6.022, -9.911, -6.022], [-4.015, 0.0, -6.022], [-6.022, -4.245, -6.022], [0.0, 0.0, -6.022], [-2.007, -4.245, -6.022], [-6.022, 2.833, -4.015], [-10.037, -2.833, -4.015], [-6.022, -8.5, -4.015], [-6.022, -2.833, -4.015], [-2.007, -2.833, -4.015], [-8.029, -7.089, -4.015], [-8.029, -1.422, -4.015], [-4.015, -7.089, -4.015], [-4.015, -1.422, -4.015], [-8.029, 4.245, -4.015], [-8.029, -5.667, -2.007], [-6.022, 1.422, -2.007], [-8.029, 0.0, -2.007], [-10.037, -4.245, -2.007], [-4.015, -5.667, -2.007], [-6.022, -9.911, -2.007], [-4.015, 0.0, -2.007], [-6.022, -4.245, -2.007], [0.0, 0.0, -2.007], [-2.007, -4.245, -2.007], [-6.022, 2.833, 0.0], [-10.037, -2.833, 0.0], [-6.022, -8.5, 0.0], [-6.022, -2.833, 0.0], [-2.007, -2.833, 0.0], [-8.029, -7.089, 0.0], [-8.029, -1.422, 0.0], [-4.015, -7.089, 0.0], [-4.015, -1.422, 0.0], [-8.029, 4.245, 0.0], [-8.029, -5.667, 2.007], [-6.022, 1.422, 2.007], [-8.029, 0.0, 2.007], [-10.037, -4.245, 2.007], [-4.015, -5.667, 2.007], [-6.022, -9.911, 2.007], [-4.015, 0.0, 2.007], [-6.022, -4.245, 2.007], [0.0, 0.0, 2.007], [-2.007, -4.245, 2.007], [-6.022, 2.833, 4.015], [-10.037, -2.833, 4.015], [-6.022, -8.5, 4.015], [-6.022, -2.833, 4.015], [-2.007, -2.833, 4.015], [-8.029, -7.089, 4.015], [-8.029, -1.422, 4.015], [-4.015, -7.089, 4.015], [-4.015, -1.422, 4.015], [-8.029, 4.245, 4.015], [-8.029, -5.667, 6.022], [-6.022, 1.422, 6.022], [-8.029, 0.0, 6.022], [-10.037, -4.245, 6.022], [-4.015, -5.667, 6.022], [-6.022, -9.911, 6.022], [-4.015, 0.0, 6.022], [-6.022, -4.245, 6.022], [0.0, 0.0, 6.022], [-2.007, -4.245, 6.022], [-4.0, -7.174, 7.944], [-8.017, -7.082, 8.017], [-8.058, -1.459, 8.029], [-8.051, 4.288, 8.055], [-4.009, -1.371, 8.083], [-6.034, 2.926, 7.956], [-2.02, -2.787, 8.037], [-6.034, -8.518, 8.028], [-6.006, -2.8, 8.013], [-10.041, -2.922, 8.095], [-4.084, -5.654, 9.795], [-7.975, 0.163, 9.836], [-5.958, 1.504, 9.894], [-8.086, -5.666, 10.013], [-6.076, -4.271, 9.948], [-3.953, 0.059, 10.142], [-2.069, -4.249, 10.082], [-1.952, 1.494, 10.075], [-8.12, 5.482, 10.25], [-10.121, -4.309, 10.14], [-4.349, -6.582, 12.109], [-4.324, -1.229, 12.243], [-5.749, -3.226, 12.137], [-6.244, 1.938, 12.251], [-8.596, 4.079, 12.383], [-7.771, -0.395, 12.243], [-5.791, -8.833, 12.319], [-9.702, -3.278, 12.364], [-8.14, -6.72, 12.333], [-2.201, -3.931, 12.492], [-10.998, -4.863, 14.003], [-9.918, -0.54, 13.574], [-4.222, -4.574, 13.557], [-6.332, 4.073, 13.629], [-7.643, -2.402, 13.463], [-4.013, 2.28, 13.483], [-1.298, 0.479, 13.779], [-8.233, 1.837, 13.834], [-3.767, -8.366, 13.75], [-2.632, -2.052, 13.895], [-5.799, -0.002, 13.837], [-6.184, -6.746, 13.894], [-8.69, -5.075, 14.035], [-6.414, -4.213, 14.632], [-3.448, 0.291, 14.744], [-8.451, 4.122, 14.981], [-5.92, 2.182, 14.996], [-9.382, -2.453, 15.005], [-3.824, -6.27, 15.1], [-9.265, 0.271, 15.714], [-6.769, -1.68, 15.591], [-3.87, -3.548, 15.755], [-7.281, -8.217, 15.58], [-4.776, -10.37, 16.045], [-9.768, -6.337, 15.878], [-6.966, 0.64, 16.468], [-7.403, -5.92, 16.467], [-4.422, -1.108, 16.374], [-4.952, -7.826, 16.492], [-1.507, -3.027, 16.561], [-10.453, -4.02, 16.387], [-5.23, 3.034, 17.148], [-5.98, -3.454, 16.922], [-2.841, 1.285, 17.045], [-3.081, -5.501, 17.281], [-7.745, 4.817, 17.223], [-8.737, -1.714, 17.186], [-5.051, 0.61, 17.968], [-5.561, -5.948, 17.944], [-2.425, -1.226, 17.852], [-3.022, -7.896, 18.014], [-7.658, 2.415, 18.025], [-8.371, -4.168, 17.862], [-7.562, -0.264, 18.742], [-8.11, -6.777, 18.683], [-4.928, -2.047, 18.602], [-5.6, -8.659, 18.681], [-2.132, -3.883, 18.874], [-10.932, -4.934, 18.884], [-7.247, -2.684, 19.554], [-3.906, 2.114, 19.595], [-4.712, -4.352, 19.5], [-1.44, 0.33, 19.51], [-9.895, -0.86, 19.727], [-6.519, 3.858, 19.67], [-5.572, -0.288, 20.135], [-6.196, -6.852, 20.151], [-3.071, -2.01, 20.096], [-3.735, -8.712, 20.171], [-8.174, 1.464, 20.209], [-8.907, -5.087, 20.09], [-5.841, 2.102, 21.075], [-6.553, -4.448, 21.029], [-3.244, 0.316, 21.079], [-3.858, -6.215, 20.96], [-8.576, 4.164, 20.889], [-9.176, -2.638, 21.048], [-6.617, -1.812, 21.76], [-7.29, -8.353, 21.758], [-4.013, -3.561, 21.72], [-4.692, -10.195, 21.813], [-9.314, 0.029, 21.92], [-10.033, -6.579, 21.863], [-6.822, 0.528, 22.665], [-7.613, -5.97, 22.615], [-4.264, -1.19, 22.722], [-4.974, -7.721, 22.696], [-1.694, -2.909, 22.552], [-10.159, -4.136, 22.653], [-5.154, 2.894, 23.223], [-5.925, -3.574, 23.255], [-2.616, 1.205, 23.252], [-3.344, -5.309, 23.131], [-8.014, 5.044, 23.221], [-8.439, -1.842, 23.316], [-5.002, 0.536, 24.205], [-5.666, -5.969, 24.105], [-2.283, -1.204, 24.133], [-3.001, -7.979, 24.013], [-7.686, 2.447, 23.887], [-8.256, -4.152, 24.115], [-7.557, -0.246, 24.887], [-8.217, -6.839, 24.783], [-4.814, -2.045, 24.992], [-5.526, -8.617, 24.94], [-2.175, -3.913, 24.727], [-10.876, -4.962, 24.905], [-7.154, -2.748, 25.883], [-3.944, 2.101, 25.72], [-4.508, -4.506, 25.708], [-1.344, 0.304, 25.85], [-10.134, -0.66, 25.56], [-6.467, 3.858, 25.608]]}}], "notes_on_the_results": {"notes": ["the search could add or remove atoms at the chemical potentials given, as if from a reservoir, and the interface energy includes what that gained; had the two crystals been their only source, with pure elements left over or the alloy's proportions shifted, the same cells would give 1.57 J/m², or less if those elements reacted in turn", "the learned potential has this contact's own cell up to 5% from r²SCAN's, so its choice of cells, and the strain energy that the interface energy rests on, are less sure"]}, "run_times": ["structure search with the learned potential PET-MAD, 4 runs (158 to 263 atoms): 542 to 1,969 s each on 16 vCPUs (AMD EPYC, Intel Xeon).", "r²SCAN relaxation in our DFT code, 2 runs (158 to 183 atoms): 301 to 355 s each on 16 vCPUs (AMD EPYC).", "r²SCAN single point in our DFT code (183 atoms): 485 s on 60 vCPUs (AMD EPYC).", "r²SCAN relaxation in our DFT code, 2 runs (225 to 263 atoms): 557 to 1,792 s each on 60 vCPUs (AMD EPYC).", "r²SCAN single point in our DFT code, 2 runs (225 to 263 atoms): 287 to 611 s each on 60 vCPUs (AMD EPYC).", "r²SCAN single point in our DFT code (158 atoms): 388 s on 16 vCPUs (Intel Xeon)."]}